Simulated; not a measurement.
{"formula": "LiTiNiAl", "space_group": "F-43m", "property": "refractive index and optical absorption", "method": {"name": "r²SCAN by independent particles, moved to HSE06's gap, without excitons, local fields, phonons or spin–orbit coupling", "program": "dft", "known_error": "In our tests on 54 crystals with direct gaps over 1.2 eV, it missed the refractive index measured below the gap by 3% on average, while Abbe numbers were about a quarter too high, and absorption near the edge was often only half the measured."}, "notes": ["The onsets share the error of HSE06's gap. In our tests on eight compounds of Cr, Fe, Co or Ni without moments, HSE06's gap was always wider than the measured one, by 0.5 to 2.3 eV, about as much as it lay above plain r²SCAN's.", "Coordinates of k are in the reciprocal axes of the conventional cell.", "The remaining notes are on the crystal's structure and ground state.", "In an intermetallic compound, boride, carbide or silicide of a transition metal, the gap in r²SCAN can be too wide as well as too narrow."], "caution": "Some of these results are doubtful; see the notes after them.", "values": {"refractive_index_at_long_wavelengths": 4.66, "electronic_permittivity": 21.7, "refractive_index_at_589_nm": 4.4, "abbe_number": null, "onset_of_direct_absorption_at_1_per_μm_eV": 1.53, "onset_above_band_gap_eV": 0.43, "onset_of_direct_absorption_at_10_per_μm_eV": 1.55, "direct_absorption_at_589_nm_per_μm": 62, "efficiency_of_an_ideal_solar_cell_0.5_μm_thick_by_direct_absorption_percent": 20.6}, "structure": {"cell": {"a": 5.897}, "sites": [["Li", "4a", 0, 0, 0], ["Ti", "4c", 0.25, 0.25, 0.25], ["Ni", "4b", 0.5, 0.5, 0.5], ["Al", "4d", 0.75, 0.75, 0.75]], "relaxed_in": "r²SCAN", "starting_structure": "a calculated one from the Open Quantum Materials Database"}, "ground_state": {"method": "r²SCAN", "program": "dft", "energy_above_hull_meV_per_atom": 0, "magnetic_order": "none"}, "notes_on_the_results": {"notes": ["Every transition is moved up by 0.28 eV, which makes the least direct gap 1.53 eV, as in HSE06. The band gap in HSE06 is 1.10 eV, and without phonons nothing is absorbed between the two.", "The transition across r²SCAN's least direct gap, at a point near k = (0.37, 0.37, 0), is weak: its Kane energy 2|p|²/m is 0.91 eV, as a mean over polarisations. The first transition at that point whose mean Kane energy is 1 eV or more lies 2.55 eV higher. But absorption is strong just above that gap, so the transition across the least direct gap doesn't describe the edge.", "Up to 9 eV, the mean ε₂, smoothed by 0.1 eV, has 5 peaks, of which the lowest in energy and the most prominent are 44 at 1.8 eV, 41 at 2.4 eV, 17 at 4.3 eV and 12 at 6.1 eV.", "Light of 589 nm lies above the direct gap, so the index there is the real part of a complex one, which we haven't tested and which can change fast with the wavelength. The index doesn't rise from 656 nm to 486, where it is 5.38 and 2.87, so it has no Abbe number.", "Sunlight (AM1.5G) offers 44.2 mA/cm² above the band gap of 1.10 eV, of which a film 500 nm thick on a mirror, with no reflection at its front, absorbs 28.0 by direct transitions. With only the radiative loss of a perfect absorber with that gap, a film's efficiency would be 20.6%. With so indirect a gap a real film also absorbs with a phonon's help, as silicon does, and could be far more efficient."]}, "run_times": {"this_property": ["HSE06 single point with band energies (4 atoms, 7×7×7 k-mesh, bands at 7 k-points): 11 s on 16 vCPUs (AMD EPYC).", "r²SCAN single point with independent-particle optics (4 atoms, 9×9×9 k-mesh, 41 bands, k·p interpolation between the k-points): 13 s on 4 vCPUs (Intel Xeon).", "r²SCAN single point with independent-particle optics (4 atoms, 9×9×9 k-mesh, 1 k-point for the optics, 16 empty bands): 7 s on 4 vCPUs (Intel Xeon).", "Together these used 4.3 vCPU-minutes."]}}